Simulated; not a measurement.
{"series": "Scattering at Mo(211), under a thin layer or a sheet", "what_changes": "the layer", "about": "These values are gathered from the members' own records, and the series may have further members that aren't given here. A pair of members is compared in the methods that have both. The methods disagree on it if two put it in opposite orders, each by more than any stated margin, and it's otherwise too close to tell if one is within that margin. Signs are counted likewise. A percentage is null where the mean size is within the margin. Agreement between methods doesn't show that they're right.", "quantities": [{"quantity": "drift_lost", "methods_and_checks": ["Plane-wave PAW DFT in the DFT code gave the probabilities with which the face reflects each Bloch state at the Fermi level of a half-infinite crystal into each other one. Boltzmann's equation then gave what that costs a current along the face, with the crystal's own band velocities and one mean free path for all states. Nothing is fitted. Structures were relaxed in r²SCAN (with rVV10 under a sheet), in cells about 1 nm wide, but for steps and ordered layers. A learned potential first relaxed any defects and roughness, and annealed or melted any cover that was laid at random, which may have ordered. All methods share those structures. Faces and their endings were chosen by their geometry, and not by their energies. drift_lost is 0 for a face that keeps every electron's velocity along it, and 1 for a diffuse one, and it passes 1 where electrons are turned back. One minus it is the specularity that gives a thick film the same resistivity under Fuchs' boundary condition on this crystal's own Fermi surface. That isn't the one that the free-electron formula would fit, nor the share that keeps its wavevector. The added resistivity times the thickness is for one such face on a film that is much thicker than the mean free path, and doesn't depend on that path. Both are means over the current's directions in the face, unless one is named. A point defect's cross-section is the rise in drift_lost over the flat bare face's, times the area for each defect. The atoms are frozen. Left out are roughness on scales beyond the cell, any conduction by surface states or by a covering layer itself, collisions while an electron lingers at the face, and a thin film's own quantised bands. This method missed its lab check. The main method differed from 14 measured rises in resistivity of thin single-crystal films, of 6 elemental metals, by a factor of 1.8 on average (all too low), with a guessed roughness or cover and the other face diffuse. In the one magnet it was over fourfold too low. It differed from 12 measured effects of covering or roughening a face by a factor of 2.0 on average, and on differences between one metal's covers did hardly better than predicting none. Nearly all of those measurements are from one laboratory. No compound has a firm check. Earlier calculations of scattering at faces missed too. For adsorbates in eight small cells, a cutoff of 570 eV, a thicker slab and a denser self-consistent mesh each moved drift_lost by at most 1.5%, four times the summed k-points by at most 3% (but one bare face's by 7%), and a deeper and finer relaxation by at most 6%. Cells 1.5 times as wide moved it by at most 3% for four rough faces and by +13% for an oxidised one, and raised four lone adsorbates' cross-sections by 0 to 23%. A smearing of 0.2 eV can itself change a face's reflections. Quantum wave packets, in tight-binding models fitted to DFT, were run on wide unrelaxed films 4 to 10 nm thick, with a lifetime of 15 fs. Their rise over the bulk's resistivity was the following multiple of this model's for the same finite film: 1.07 to 1.4 for rough Cu(111) and Cu(100), 1.4 to 1.6 for rough Rh(111), 1.6 to 2.4 for rough Mo(100), 0.8 to 0.9 for flat Cu(111), 1.2 to 1.3 for flat Rh(111), and 1.6 to 1.9 for flat Mo(100). On flat Cu(100) they gave a rise of 2 to 4%, where this model gives under 0.5%."], "members": [{"member": "flat and bare", "r²SCAN": 0.383, "PBEsol": 0.427, "LAK": 0.364}, {"member": "a thin quenched layer of Al2O3", "r²SCAN": 0.728, "PBEsol": 0.745, "LAK": 0.726}, {"member": "a thin quenched layer of Co"}, {"member": "a thin quenched layer of MoO2", "note": "Its own record has a doubt.", "r²SCAN": 0.69, "PBEsol": 0.716, "LAK": 0.691}, {"member": "a thin quenched layer of MoO3"}, {"member": "a thin quenched layer of MoOCl2"}, {"member": "a thin quenched layer of Ru", "note": "So thin a metal can crystallise as it cools, and its scattering then hangs on how its count of atoms fits the cell. Here each sample formed planes, of 12+12+23+1 atoms. The two samples have the same energy within 5 meV, and are probably one ordered structure, so their mean isn't one over disorder.", "r²SCAN": 0.635, "PBEsol": 0.656, "LAK": 0.633}, {"member": "a thin quenched layer of Si3N4", "r²SCAN": 0.737, "PBEsol": 0.754, "LAK": 0.738}, {"member": "a thin quenched layer of SiC", "r²SCAN": 0.729, "PBEsol": 0.749, "LAK": 0.727}, {"member": "a thin quenched layer of SiO2", "r²SCAN": 0.726, "PBEsol": 0.745, "LAK": 0.724}, {"member": "a thin quenched layer of SiO2 with about 4 more O atoms on each nm²", "r²SCAN": 0.733, "PBEsol": 0.754, "LAK": 0.734}, {"member": "a thin quenched layer of SiOCH"}, {"member": "a thin quenched layer of Ta", "note": "So thin a metal can crystallise as it cools, and its scattering then hangs on how its count of atoms fits the cell. Here each sample formed planes, of 12+12+11+1 or 12+12+9+3 atoms.", "r²SCAN": 0.682, "PBEsol": 0.697, "LAK": 0.684}, {"member": "a thin quenched layer of TaN", "r²SCAN": 0.763, "PBEsol": 0.782, "LAK": 0.763}, {"member": "a thin quenched layer of TiN", "note": "So thin a layer of TiN can crystallise as it cools, and its scattering then hangs on how its count of atoms fits the cell. Its two samples' drift_lost differs by 0.05.", "r²SCAN": 0.746, "PBEsol": 0.765, "LAK": 0.747}]}]}